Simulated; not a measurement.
{"material": "amorphous SiO₂/largely crystalline HfO₂ with an oxide layer of Ti, at 10.9×10¹⁴ cations/cm²", "family": "thinner and thicker dipole layers between amorphous silica and largely crystalline hafnia", "design": {"dopant": "Ti", "codopant": null, "share": 50, "cations": 12}, "added_cations_1e14_per_cm2": {"Ti": 10.88}, "method": "Learned potentials made this structure. NEP89 quenched the two films, and PET-MAD relaxed them, and then, with every mass set to 25 u, melted the middle of the stack at 5000 K, held it at 3200 K for 4.5 ps, cooled it to 1400 K in 9 ps and then to 100 K, and relaxed it. r²SCAN at 500 eV (PAW, Γ point, dipole correction) then relaxed it for up to 12 steps, towards 0.12 eV/Å. Atoms tagged 0 stayed where the potentials put them, and those tagged 2 moved as one body. The undoped stacks' and crystalline oxides' values were calculated beforehand in the DFT code, with the same PAW files. A threshold shift is the vacuum step of a blank, which is the same stack with a layer of HfO₂, less this stack's. The blank's layer has as many cations as this one. What HSE06 adds to the blank is taken from a blank with eight. No cell was tested for whether bonds still join the silica to the hafnia.", "check_against_measurements": "At this dose the method failed its check. With La, Al and Y, mean shifts from the blank were 0.37 V off, where predicting no shift gives 0.29, though the three came out in the measured order. From the stack with no layer, which wasn't the check's zero, they were 0.20 V off. The measured values were interpolated or scaled from other doses, and the other elements and quantities are unchecked at this one. Measured with Ti alone, in other stacks: about +0.25 V for 1 nm of its oxide (Maeng et al., Applied Physics Letters 96, 082905, 2010).", "limits": "There is no silicon channel, gate metal or fixed charge, and the layer was put at the interface by hand. The potentials have no explicit long-range electrostatics. PET-MAD's energies favour large dipoles more than r²SCAN's do, so it probably exaggerates differences between layers. The slab's free faces can set its gap. The melt's height is fixed by an assumed volume for each oxide, which the added thickness mostly repeats.", "note": "This is one small glass. Its step scatters from glass to glass by 0.6 to 1.2 V, depending on the layer, so only the mean of many is a prediction. A state's shares are as the DFT code divides it among the atoms, and another division would give other shares.", "zero_of_the_shifts": "The blank only adds HfO₂ to HfO₂, which should shift nothing, yet its vacuum step lies 0.41 ± 0.05 V from that of the stack with no layer, for an unknown cause. So the zero of these shifts is unsure by about that much, and those from the blank were mostly more negative than the measured ones. This layer's mean shift is negative from the blank and positive from the stack with no layer, so the calculation doesn't show which way it moves a threshold.", "threshold_shift_of_all_cells_V": {"mean": -0.198, "standard_error": 0.073, "cells": 126, "mean_from_the_stack_with_no_layer": 0.211}, "r2SCAN": {"vacuum_step_hafnia_less_silica_eV": -1.779, "slab_gap_eV": 2.887, "highest_filled_state_shares": {"Si": 0.03, "O": 0.95, "Hf": 0.0, "Ti": 0.01}, "lowest_empty_state_shares": {"Si": 0.0, "O": 0.21, "Hf": 0.02, "Ti": 0.77}, "threshold_shift_V": 0.351, "largest_force_left_eV_per_angstrom": 0.096, "dopants": {"Ti": {"effective_coordination_number": 4.86, "oxygen_bond_angstrom": 1.903, "share_of_its_oxygens_on_Si": 0.27, "share_of_its_oxygens_on_Hf": 0.56}}, "Si_O_Si_bridges": 42, "oxygens_on_one_Si": 13, "O_O_bonds": 0}, "structure_from_the_learned_potentials": {"cell_angstrom": [10.5, 10.5, 30.0], "elements": "Si Si O O O Si O Si Si O O Si O O Si O O O O O O Si O O Si Si Si Si O O O Si O O O O Si O Si O O O O O Si O O O Si O O Si O Si O O Si O O O Si O Si O O O O O Si O Si O O O O Hf O Hf O Hf O O Hf O Hf Hf O O Hf O O O Hf O Hf O Hf O O O Hf O Hf O Hf Hf O Hf O O O O O O O O O O O O Hf O O O O Hf Hf O O Hf O O O Hf Hf Hf O Hf O O Hf O O O O Ti O O O O O O Ti O O O Ti O O Ti Ti O O O Ti O Ti Ti O O Ti Ti O Ti O O O O Ti O", "tags": "011011000100011110110110101111011001110111111100100100111010000011000100212111112222122221121212211111221112212111212121221212121222212221112211111111111111111111111111111111111111", "positions_angstrom": [[5.265, 9.789, 6.262], [7.591, 5.72, 9.323], [2.802, 4.724, 12.185], [4.364, 3.748, 6.667], [8.638, 5.173, 10.429], [1.514, 5.609, 12.575], [2.082, 4.79, 7.317], [4.171, 7.804, 8.275], [0.012, 1.104, 6.989], [4.304, 10.101, 11.687], [4.382, 6.175, 7.994], [0.307, 8.926, 5.997], [2.952, 1.602, 7.472], [5.904, 1.09, 13.095], [8.31, 8.851, 11.14], [6.899, 3.298, 13.97], [6.58, 6.536, 10.311], [5.263, 8.869, 7.639], [8.17, 1.871, 12.398], [0.111, 1.234, 13.082], [6.665, 4.502, 8.787], [5.204, 8.93, 11.001], [1.776, 2.925, 9.226], [0.81, 10.486, 6.1], [9.581, 2.458, 12.851], [8.231, 9.89, 6.234], [0.228, 10.169, 12.732], [6.616, 6.825, 11.931], [3.052, 2.042, 11.767], [1.605, 10.098, 11.866], [0.596, 0.721, 8.487], [2.021, 8.678, 20.045], [5.952, 9.256, 17.205], [3.448, 6.298, 5.626], [4.139, 8.991, 5.336], [9.198, 9.358, 17.73], [2.924, 0.44, 11.43], [6.544, 2.852, 10.939], [2.056, 1.378, 8.805], [4.841, 0.408, 18.885], [9.123, 8.305, 9.835], [9.377, 3.079, 14.362], [6.783, 9.412, 10.723], [2.566, 9.028, 15.738], [10.13, 4.587, 10.482], [5.535, 9.07, 14.55], [1.498, 8.148, 5.206], [10.365, 4.466, 8.793], [6.631, 2.438, 12.538], [6.758, 9.815, 5.575], [2.825, 8.132, 7.417], [5.761, 3.473, 9.684], [8.307, 6.558, 8.086], [2.994, 7.885, 5.809], [4.289, 8.248, 9.82], [2.852, 0.448, 9.805], [3.745, 3.522, 11.721], [8.932, 0.849, 6.626], [9.393, 9.78, 11.892], [9.318, 9.075, 5.308], [3.603, 5.219, 6.887], [0.397, 2.699, 6.878], [4.455, 2.186, 7.273], [5.073, 0.924, 6.436], [4.358, 4.027, 10.303], [0.601, 5.685, 11.227], [5.297, 2.321, 8.672], [10.45, 8.149, 7.415], [1.056, 3.74, 7.987], [5.326, 7.776, 12.127], [9.045, 8.014, 8.245], [8.076, 9.159, 7.667], [2.091, 5.698, 24.734], [1.332, 3.964, 16.941], [9.087, 5.698, 24.731], [7.512, 0.041, 17.342], [0.905, 4.792, 13.864], [3.901, 5.87, 20.648], [4.927, 6.318, 15.151], [7.335, 0.66, 20.678], [9.08, 2.889, 24.79], [2.086, 0.448, 24.74], [0.338, 1.74, 24.368], [0.342, 0.486, 22.785], [8.966, 3.15, 19.26], [9.094, 9.577, 23.271], [9.092, 0.449, 24.742], [0.337, 3.212, 22.982], [3.839, 6.988, 24.366], [3.302, 8.567, 19.074], [3.158, 5.256, 18.817], [5.589, 8.138, 24.794], [5.335, 8.802, 19.15], [5.584, 0.448, 24.727], [0.357, 0.668, 20.675], [7.347, 0.481, 22.784], [2.09, 4.326, 23.263], [9.007, 4.577, 21.047], [3.105, 0.353, 13.939], [0.368, 2.009, 18.932], [7.279, 5.844, 20.539], [2.212, 6.169, 16.117], [9.084, 4.323, 23.265], [7.325, 5.734, 22.784], [0.184, 5.961, 20.672], [4.148, 1.073, 20.77], [7.051, 1.695, 16.187], [5.582, 4.328, 23.267], [2.091, 2.89, 24.791], [7.766, 7.078, 18.833], [2.089, 8.14, 24.792], [4.354, 0.8, 16.007], [9.143, 1.863, 20.853], [5.467, 9.823, 21.079], [7.344, 8.458, 22.982], [2.468, 1.588, 17.513], [5.584, 5.696, 24.745], [0.232, 4.577, 19.135], [3.827, 0.479, 22.779], [5.851, 1.908, 21.113], [5.59, 9.569, 23.263], [5.582, 2.888, 24.791], [2.067, 4.602, 21.099], [3.84, 8.454, 22.974], [3.712, 4.201, 15.003], [3.834, 1.739, 24.36], [0.46, 5.913, 17.355], [3.836, 3.202, 22.966], [1.952, 7.206, 20.777], [7.338, 6.987, 24.368], [0.342, 8.458, 22.972], [0.344, 5.735, 22.779], [7.332, 3.208, 22.972], [2.015, 3.34, 19.483], [0.342, 6.992, 24.362], [2.091, 9.576, 23.265], [3.843, 5.731, 22.783], [4.067, 5.363, 16.906], [5.522, 4.755, 21.102], [2.282, 9.859, 21.159], [7.335, 1.742, 24.362], [9.094, 8.138, 24.794], [7.505, 7.262, 16.002], [7.482, 4.562, 18.918], [4.696, 3.508, 17.239], [1.652, 7.716, 14.949], [6.456, 5.644, 12.987], [5.466, 7.139, 20.362], [8.005, 7.63, 12.179], [7.336, 9.544, 19.349], [0.117, 7.56, 16.03], [1.9, 7.048, 13.23], [7.939, 3.123, 15.591], [1.59, 2.19, 15.197], [9.172, 5.345, 16.852], [5.376, 6.747, 17.582], [9.893, 9.392, 15.927], [7.709, 1.542, 18.815], [9.034, 7.166, 20.931], [7.532, 5.915, 17.328], [5.592, 4.693, 14.256], [9.134, 9.811, 21.053], [4.963, 3.459, 12.803], [0.537, 0.313, 16.397], [9.105, 8.494, 19.518], [9.324, 2.738, 17.088], [4.917, 0.194, 14.245], [0.528, 2.109, 16.932], [2.007, 1.869, 20.888], [0.363, 9.259, 14.116], [4.266, 1.851, 17.72], [1.945, 3.973, 15.111], [10.151, 3.347, 11.555], [2.509, 0.437, 15.648], [8.374, 10.077, 15.492], [6.755, 4.616, 15.979], [3.885, 2.663, 19.453], [0.043, 7.094, 18.897], [5.844, 7.818, 15.881], [0.6, 9.393, 19.542]]}, "structure_after_r2SCAN": {"cell_angstrom": [10.5, 10.5, 30.0], "elements": "Si Si O O O Si O Si Si O O Si O O Si O O O O O O Si O O Si Si Si Si O O O Si O O O O Si O Si O O O O O Si O O O Si O O Si O Si O O Si O O O Si O Si O O O O O Si O Si O O O O Hf O Hf O Hf O O Hf O Hf Hf O O Hf O O O Hf O Hf O Hf O O O Hf O Hf O Hf Hf O Hf O O O O O O O O O O O O Hf O O O O Hf Hf O O Hf O O O Hf Hf Hf O Hf O O Hf O O O O Ti O O O O O O Ti O O O Ti O O Ti Ti O O O Ti O Ti Ti O O Ti Ti O Ti O O O O Ti O", "tags": "011011000100011110110110101111011001110111111100100100111010000011000100212111112222122221121212211111221112212111212121221212121222212221112211111111111111111111111111111111111111", "positions_angstrom": [[5.265, 9.789, 6.262], [7.6, 5.717, 9.299], [2.719, 4.715, 12.252], [4.364, 3.748, 6.667], [8.656, 5.221, 10.427], [1.562, 5.853, 12.423], [2.082, 4.79, 7.317], [4.171, 7.804, 8.275], [0.012, 1.104, 6.989], [4.298, 10.097, 11.7], [4.382, 6.175, 7.994], [0.307, 8.926, 5.997], [2.952, 1.602, 7.472], [6.077, 1.077, 12.881], [8.252, 8.908, 11.07], [6.918, 3.287, 13.906], [6.593, 6.597, 10.22], [5.263, 8.869, 7.639], [8.268, 2.065, 12.239], [0.118, 1.308, 12.972], [6.665, 4.502, 8.787], [5.166, 8.918, 10.95], [1.775, 2.931, 9.212], [0.81, 10.486, 6.1], [9.672, 2.596, 12.741], [8.231, 9.89, 6.234], [0.156, 10.263, 12.532], [6.631, 6.847, 11.836], [3.012, 2.163, 11.64], [1.48, 10.136, 11.627], [0.596, 0.721, 8.487], [2.234, 8.956, 19.747], [6.185, 9.479, 16.876], [3.448, 6.298, 5.626], [4.139, 8.991, 5.336], [9.387, 9.592, 17.479], [2.868, 0.512, 11.513], [6.53, 2.905, 10.871], [2.056, 1.378, 8.805], [5.166, 0.648, 18.491], [9.117, 8.317, 9.828], [9.479, 3.278, 14.21], [6.719, 9.429, 10.644], [2.679, 9.29, 15.334], [10.177, 4.7, 10.434], [5.642, 9.134, 14.263], [1.498, 8.148, 5.206], [10.365, 4.466, 8.793], [6.704, 2.5, 12.432], [6.758, 9.815, 5.575], [2.825, 8.132, 7.417], [5.719, 3.513, 9.646], [8.307, 6.558, 8.086], [2.994, 7.885, 5.809], [4.213, 8.262, 9.811], [2.901, 0.519, 9.841], [3.731, 3.592, 11.675], [8.932, 0.849, 6.626], [9.261, 9.931, 11.788], [9.318, 9.075, 5.308], [3.603, 5.219, 6.887], [0.397, 2.699, 6.878], [4.455, 2.186, 7.273], [5.073, 0.924, 6.436], [4.347, 4.144, 10.273], [0.671, 5.856, 11.065], [5.297, 2.321, 8.672], [10.45, 8.149, 7.415], [1.056, 3.74, 7.987], [5.303, 7.74, 12.053], [9.045, 8.014, 8.245], [8.076, 9.159, 7.667], [2.318, 5.978, 24.438], [1.531, 4.205, 16.601], [9.314, 5.978, 24.435], [7.668, 0.307, 17.13], [0.858, 5.295, 13.801], [4.129, 6.155, 20.384], [5.208, 6.425, 14.964], [7.535, 0.902, 20.402], [9.307, 3.169, 24.494], [2.313, 0.728, 24.444], [0.565, 2.02, 24.072], [0.569, 0.766, 22.489], [9.222, 3.398, 19.013], [9.32, 9.857, 22.975], [9.319, 0.729, 24.446], [0.564, 3.492, 22.686], [4.066, 7.268, 24.071], [3.51, 8.879, 18.773], [3.385, 5.459, 18.579], [5.815, 8.418, 24.498], [5.544, 8.998, 18.786], [5.811, 0.728, 24.431], [0.596, 0.944, 20.387], [7.574, 0.761, 22.488], [2.317, 4.606, 22.967], [9.246, 4.849, 20.76], [3.009, 0.524, 13.428], [0.66, 2.256, 18.629], [7.493, 6.104, 20.252], [2.432, 6.538, 15.931], [9.311, 4.603, 22.969], [7.552, 6.014, 22.488], [0.406, 6.225, 20.386], [4.376, 1.289, 20.413], [7.014, 1.982, 16.198], [5.809, 4.608, 22.971], [2.318, 3.17, 24.495], [7.946, 7.317, 18.557], [2.316, 8.42, 24.496], [4.455, 0.961, 15.439], [9.423, 2.144, 20.607], [5.674, 10.089, 20.766], [7.57, 8.738, 22.686], [2.706, 1.727, 16.998], [5.811, 5.976, 24.449], [0.489, 4.824, 18.863], [4.054, 0.759, 22.483], [6.036, 2.165, 20.785], [5.816, 9.849, 22.967], [5.808, 3.168, 24.495], [2.305, 4.882, 20.835], [4.067, 8.734, 22.678], [3.779, 4.504, 14.768], [4.061, 2.019, 24.064], [0.705, 6.191, 17.091], [4.063, 3.482, 22.67], [2.176, 7.483, 20.475], [7.565, 7.267, 24.072], [0.569, 8.738, 22.676], [0.57, 6.015, 22.484], [7.558, 3.488, 22.676], [2.256, 3.609, 19.243], [0.569, 7.272, 24.066], [2.317, 9.856, 22.969], [4.07, 6.011, 22.487], [4.179, 5.635, 16.653], [5.737, 5.016, 20.809], [2.511, 10.13, 20.861], [7.561, 2.022, 24.067], [9.321, 8.418, 24.498], [7.722, 7.469, 15.768], [7.722, 4.796, 18.659], [4.852, 3.746, 16.853], [1.746, 7.948, 14.649], [6.562, 5.575, 12.785], [5.694, 7.397, 20.084], [7.971, 7.709, 12.141], [7.532, 9.765, 19.092], [0.276, 7.802, 15.84], [2.129, 7.29, 12.933], [8.052, 3.281, 15.463], [1.675, 2.454, 14.8], [9.437, 5.548, 16.609], [5.419, 7.113, 17.349], [10.002, 9.627, 15.688], [8.001, 1.773, 18.613], [9.243, 7.43, 20.661], [7.828, 6.107, 17.059], [5.679, 4.74, 14.117], [9.349, 10.086, 20.76], [4.963, 3.476, 12.744], [0.681, 0.554, 16.054], [9.298, 8.751, 19.25], [9.515, 2.918, 16.854], [4.888, 0.137, 13.731], [0.736, 2.333, 16.635], [2.246, 2.15, 20.643], [0.344, 9.316, 13.874], [4.534, 2.034, 17.241], [2.022, 4.225, 14.758], [10.318, 3.497, 11.524], [2.596, 0.701, 15.233], [8.518, 10.438, 15.282], [7.033, 4.809, 15.795], [4.027, 2.771, 18.982], [0.236, 7.344, 18.634], [6.044, 7.998, 15.644], [0.811, 9.656, 19.263]]}, "run_times": ["melt and quench of 2 cells with the learned potential PET-MAD, 64 runs (180 atoms): 2,387 to 5,662 s each on 4 vCPUs (AMD EPYC, Intel Xeon).", "r²SCAN relaxation, 128 runs (180 atoms): 97 to 650 s each on 16 vCPUs (AMD EPYC, Intel Xeon).", "HSE06 single point, 4 runs (180 atoms): 464 to 600 s each on 16 vCPUs (AMD EPYC)."]}